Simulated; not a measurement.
{"film": "hydrogenated amorphous silicon carbonitride (SiCN:H) with 39% H", "guest": "Cd", "charge": "0", "method": "Plane-wave PAW DFT in our DFT code, at Γ, in fixed periodic cells with one added atom of the guest. Many starts were proposed by a learned potential, and r²SCAN found every structure here, with a cutoff of 330 eV, coarse grids and a held total spin. Energies are single points at those structures, with a free spin and the program's search for lower electronic states, in r²SCAN, r²SCAN+rVV10 and PBEsol at 570 eV, and in HSE06 and DD-PBE0 at 510 eV. (The cutoffs are smooth, and the program's warnings quote their upper ends, 10% higher.) Another method may prefer another site, spin or path than r²SCAN's. DD-PBE0 is PBE0 with 1/ε∞ of exact exchange, here 0.3. A full shell with a wide gap was tested for a magnetic state only in r²SCAN. There is no spin–orbit coupling, and no thermal or zero-point term. A cell's highest filled and lowest empty Kohn–Sham levels are given where they lie at the guest, shifted for its images, which can put them outside the gap.", "cells": "The film is modelled by 5 periodic cells, with no surface, which were chosen from 12 for a low energy and a wide gap. Each was built from chosen groups, with no dangling bond, by Wooten, Winer and Weaire's bond switching on our own rough springs, at a chosen 1.9 g/cm³, so its chemistry is assumed, and a deposited film has more defects. The learned potential PET-MAD-S 1.6 then relaxed each, with or without a brief anneal, and kept whichever of 50 or more local disturbances lowered it, and r²SCAN+rVV10 relaxed it to zero stress. This record uses 4 of them.", "check_against_measurements": "This film and charge haven't been checked. In the method's main check, which it missed, singly charged ions' barriers in SiO₂ and As₂Se₃ were about a quarter too low. Six looser comparisons were from 56% too low to 31% too high, and four disputed or doubtful measurements were missed by factors of 2 to 9.", "known_errors": "Cells' barriers scatter by a median 21% of their mean. A missed chain leaves a barrier too high, and a missed site too low. Searched twice as hard from another seed, 11 barriers under 2.8 eV moved by a mean of 7% (37% at worst). Higher ones are usually too high: 11 moved by a mean of 12% (39% at worst), mostly downwards. The RPA, at r²SCAN's structures, differed from 113 full shells' barriers by a mean of 4%, and VASP's r²SCAN from 14 barriers by 1%. In cells four times as large, 9 barriers at charge +1 moved by a mean of 1.4%, and 3 other saddles weren't found again. Real films have rarer and deeper traps, and other defects, than a few small cells do.", "film_alone": {"atoms_in_a_cell": {"Si": 36, "N": 22, "C": 28, "H": 54}, "density_g_per_cm3": 1.89, "r²SCAN_permittivity_at_Γ_as_a_median_of_three_cells": {"static": 4.92, "optical": 3.31}, "gap_at_Γ_eV": {"r²SCAN": 4.04, "r²SCAN+rVV10": 3.95, "PBEsol": 3.52, "HSE06": 4.76, "DD-PBE0": 5.89}}, "definitions": "A cell's barrier is the highest top on the lowest chain of hops found that takes the guest from its lowest site to a site at least 10 Å away, and counts from the lowest site. The search, in r²SCAN, pulled the guest from the low sites in many directions, ran elastic bands between some of them, converged the saddles that mattered, and relaxed to both sides of each. The other methods were run only at the first site and r²SCAN's one or two highest tops, so they can miss their own highest. It's that atom's own barrier, with no field and no other defect. The charge is the whole cell's, and the barrier has no correction for its images. The film's strain energy is that of its atoms as they stand, with the guest taken away, over the untouched film. Its lasting change compares the last site with the first, each emptied and relaxed. Two of the film's atoms count as bonded up to 0.33 Å over their covalent radii's sum, unless both are Si, Ge, B or P and they share two or more N, O or C neighbours. A bond is listed as broken or made only if their distance also changes by over 0.5 Å, and a metal's contacts with metals, Si or Ge aren't listed.", "this_charge's_mean_energy_over_the_stablest_at_mid-gap_eV": {"r²SCAN": 0.0, "HSE06": 0.0}, "mean_barrier_eV": {"r²SCAN": 0.95, "r²SCAN+rVV10": 0.94, "PBEsol": 0.81, "HSE06": 1.01, "DD-PBE0": 1.02}, "methods_spread_percent_of_r²SCAN's": 22, "methods_agree_on_the_cells'_order": true, "rates": {"about": "log₁₀ of the rate a second of such a move, from each method's mean barrier, with an assumed prefactor of 10¹³ a second, no field, and the film and the charge unchanged. An error of 0.2 eV is 1.5 powers of ten at 400 °C.", "100 °C": {"r²SCAN": 0.2, "r²SCAN+rVV10": 0.3, "PBEsol": 2.1, "HSE06": -0.6, "DD-PBE0": -0.8, "r²SCAN's_slowest_and_fastest_cells": [-3.6, 4.5]}, "400 °C": {"r²SCAN": 5.9, "r²SCAN+rVV10": 6.0, "PBEsol": 6.9, "HSE06": 5.4, "DD-PBE0": 5.4, "r²SCAN's_slowest_and_fastest_cells": [3.8, 8.3]}}, "by_cell": {"cell 1": {"search": "82 pulls and 4 bands met 15 sites and 1 converged saddles, in 2,761 force calls, until nothing was left to try.", "barrier_eV": {"r²SCAN": 0.63, "r²SCAN+rVV10": 0.61, "PBEsol": 0.53, "HSE06": 0.72, "DD-PBE0": 0.71}, "r²SCAN": {"lowest_site": {"film's_bonds_changed": "none", "neighbours_Å": "none (the nearest is H at 2.89)", "guest's_Bader_charge_e": 0.08, "cell's_moment_μB": 0, "film's_strain_energy_eV": 0.0, "atoms_within_3.6_Å_of_the_guest_xyz": "H 2.87 0.33 0.12; H -2.60 0.28 -1.23; H -2.29 -2.02 -0.38; H -1.85 2.46 0.80; H 2.05 -0.84 2.38; H -0.15 -0.97 3.23; H -3.09 0.20 1.35; H 0.91 3.24 0.99"}, "highest_top": {"distance_from_the_lowest_site_Å": 8.3, "film's_bonds_changed_since_then": "none", "neighbours_Å": "none (the nearest is H at 2.67)", "guest's_Bader_charge_e": 0.09, "cell's_moment_μB": 0, "highest_filled_level": {"over_the_film's_valence_edge_eV": 0.21, "share_on_the_guest": 0.55}, "film's_strain_energy_eV": 0.3, "atoms_within_3.6_Å_of_the_guest_xyz": "H -1.66 0.11 -2.08; H 2.24 -1.25 0.81; H -1.92 1.87 0.23; H 0.93 -2.01 1.75; H -1.83 -2.25 -0.79; C 1.88 -2.18 1.23; H 2.41 1.94 -0.51; H 2.21 1.95 1.24; H 1.20 2.99 0.23; H 0.25 -3.00 -1.51; C 2.21 2.58 0.35; C -2.59 2.18 -0.58; Si -2.99 0.67 -1.69; H -0.35 2.37 -2.60; H -3.04 -0.76 1.69"}, "hops": [{"top_eV": 0.63, "neighbours_at_the_top_Å": "none (the nearest is H at 2.67)", "next_site_eV": 0.0, "neighbours_there_Å": "none (the nearest is H at 2.89)", "guest_moves_Å": 11.6, "film's_largest_move_Å": 0.0, "lesser_sites_passed": 2}], "film's_bonds_changed_at_the_end": "none", "lasting_change_in_the_film_eV": 0.0}}, "cell 2": {"search": "157 pulls and 12 bands met 32 sites and 6 converged saddles, in 4,585 force calls, of which the last 3,773 gained little or nothing.", "barrier_eV": {"r²SCAN": 1.12, "r²SCAN+rVV10": 1.12, "PBEsol": 0.89, "HSE06": 1.15, "DD-PBE0": 1.15}, "r²SCAN": {"lowest_site": {"film's_bonds_changed": "none", "neighbours_Å": "none (the nearest is H at 2.90)", "guest's_Bader_charge_e": 0.09, "cell's_moment_μB": 0, "film's_strain_energy_eV": 0.01, "atoms_within_3.6_Å_of_the_guest_xyz": "H 2.62 -1.16 -0.44; H -1.96 1.99 0.78; H 0.90 -1.02 -2.69; H -1.67 -2.31 -1.09; H -2.18 -1.07 1.98; H -3.13 0.27 -0.33; H -0.68 3.09 0.31; H 0.20 -1.72 2.69; H -1.71 -2.65 0.72; H 3.04 0.44 -1.05; N 1.26 -3.07 0.78; C 3.44 -0.44 -0.53; C -1.67 3.05 0.76"}, "highest_top": {"distance_from_the_lowest_site_Å": 9.5, "film's_bonds_changed_since_then": "none", "neighbours_Å": "none (the nearest is H at 2.42)", "guest's_Bader_charge_e": 0.12, "cell's_moment_μB": 0, "highest_filled_level": {"over_the_film's_valence_edge_eV": 0.64, "share_on_the_guest": 0.53}, "film's_strain_energy_eV": 0.54, "atoms_within_3.6_Å_of_the_guest_xyz": "H -1.64 -1.66 0.63; H 0.76 -1.30 2.00; H 1.33 1.83 -1.16; H 0.43 1.82 1.86; H 1.00 0.65 -2.44; C 1.02 1.71 -2.19; H -1.66 -0.89 -2.29; H -1.69 1.72 -1.75; H 1.83 0.83 2.23; C 1.50 1.85 2.10; C -2.10 -2.41 -0.02; H -0.14 -2.59 -1.96; H 2.00 2.27 1.23; Si -1.59 -2.28 -1.78; C 0.42 -1.74 2.94; H -0.62 -1.45 3.09"}, "hops": [{"top_eV": 0.51, "neighbours_at_the_top_Å": "none (the nearest is H at 2.48)", "next_site_eV": 0.15, "neighbours_there_Å": "none (the nearest is H at 2.57)", "guest_moves_Å": 8.3, "film's_largest_move_Å": 0.3, "lesser_sites_passed": 2}, {"top_eV": 1.12, "neighbours_at_the_top_Å": "none (the nearest is H at 2.42)", "next_site_eV": 0.13, "neighbours_there_Å": "none (the nearest is H at 2.75)", "guest_moves_Å": 5.7, "film's_largest_move_Å": 1.5, "lesser_sites_passed": 1}], "film's_bonds_changed_at_the_end": "none", "lasting_change_in_the_film_eV": 0.11}}, "cell 3": {"search": "177 pulls and 7 bands met 33 sites and 6 converged saddles, in 4,309 force calls, of which the last 3,597 gained little or nothing.", "barrier_eV": {"r²SCAN": 0.83, "r²SCAN+rVV10": 0.83, "PBEsol": 0.74, "HSE06": 0.86, "DD-PBE0": 0.85}, "r²SCAN": {"lowest_site": {"film's_bonds_changed": "none", "neighbours_Å": "none (the nearest is H at 2.47)", "guest's_Bader_charge_e": 0.12, "cell's_moment_μB": 0, "highest_filled_level": {"over_the_film's_valence_edge_eV": 0.58, "share_on_the_guest": 0.53}, "film's_strain_energy_eV": 0.04, "atoms_within_3.6_Å_of_the_guest_xyz": "H 0.11 -0.05 2.47; H 0.45 2.42 -0.90; H -2.42 -0.84 -0.71; H 0.35 -2.28 -1.48; H -2.24 -0.03 2.08; H 0.20 -2.54 1.77; N 1.90 -0.37 -2.48; H 1.36 2.91 0.53; N 3.17 -0.94 0.06; N 0.32 -0.54 3.34; C 0.83 3.28 -0.34; Si 3.18 0.01 -1.36; Si 1.47 -2.07 -2.45"}, "highest_top": {"distance_from_the_lowest_site_Å": 5.5, "film's_bonds_changed_since_then": "none", "neighbours_Å": "H 2.25, H 2.27", "guest's_Bader_charge_e": 0.11, "cell's_moment_μB": 0, "highest_filled_level": {"over_the_film's_valence_edge_eV": 1.06, "share_on_the_guest": 0.48}, "film's_strain_energy_eV": 0.28, "atoms_within_3.6_Å_of_the_guest_xyz": "H -0.53 1.07 -1.91; H -2.00 0.19 1.04; H 2.07 -0.67 1.16; H 2.48 -0.94 -0.52; H -0.78 -2.70 0.70; C 2.55 -1.38 0.47; H -0.06 -2.23 2.24; C -0.01 -2.95 1.42; C -2.87 -0.02 1.67; Si -1.58 2.10 -2.04; N 1.30 3.03 0.51; N -1.64 2.93 -0.42; H 2.30 1.49 -2.20; Si 1.68 -3.04 0.62; H 0.01 1.77 3.11"}, "hops": [{"top_eV": 0.83, "neighbours_at_the_top_Å": "H 2.25, H 2.27", "next_site_eV": 0.1, "neighbours_there_Å": "none (the nearest is H at 2.60)", "guest_moves_Å": 8.9, "film's_largest_move_Å": 0.5, "lesser_sites_passed": 2}, {"top_eV": 0.27, "neighbours_at_the_top_Å": "none (the nearest is H at 2.35)", "next_site_eV": 0.0, "neighbours_there_Å": "none (the nearest is H at 2.47)", "guest_moves_Å": 3.2, "film's_largest_move_Å": 0.5}], "film's_bonds_changed_at_the_end": "none", "lasting_change_in_the_film_eV": 0.0}}, "cell 4": {"search": "174 pulls and 5 bands met 38 sites and 17 converged saddles, in 7,095 force calls, of which the last 3,877 gained little or nothing.", "barrier_eV": {"r²SCAN": 1.23, "r²SCAN+rVV10": 1.2, "PBEsol": 1.1, "HSE06": 1.29, "DD-PBE0": 1.38}, "r²SCAN": {"lowest_site": {"film's_bonds_changed": {"broken": {"Si–C": 2}}, "neighbours_Å": "C 2.18, Si 2.44, Si 2.83", "guest's_Bader_charge_e": 0.41, "cell's_moment_μB": 0, "highest_filled_level": {"over_the_film's_valence_edge_eV": 0.36, "share_on_the_guest": 0.17}, "lowest_empty_level": {"over_the_film's_valence_edge_eV": 3.47, "share_on_the_guest": 0.09}, "film's_strain_energy_eV": 2.88, "atoms_within_3.6_Å_of_the_guest_xyz": "C 1.37 -1.18 1.22; Si -1.62 1.80 -0.27; H 0.59 -1.77 1.73; C 1.07 0.76 -2.48; Si 2.33 -0.06 -1.61; N 1.79 1.73 1.36; Si 2.07 0.21 2.25; H 1.27 2.41 1.90; H -2.15 2.42 0.99; Si 0.86 2.57 -2.17; C -0.62 3.21 -1.20; H 0.28 -3.00 -1.82; H -2.77 0.60 -2.09; C -3.16 1.07 -1.18"}, "highest_top": {"distance_from_the_lowest_site_Å": 1.9, "film's_bonds_changed_since_then": {"made": {"Si–C": 1}}, "neighbours_Å": "Si 2.76", "guest's_Bader_charge_e": 0.22, "cell's_moment_μB": 0, "highest_filled_level": {"over_the_film's_valence_edge_eV": 0.92, "share_on_the_guest": 0.28}, "lowest_empty_level": {"over_the_film's_valence_edge_eV": 2.04, "share_on_the_guest": 0.16}, "film's_strain_energy_eV": 0.82, "atoms_within_3.6_Å_of_the_guest_xyz": "H 1.65 -0.10 1.73; H 1.41 -1.92 -0.81; Si -0.31 2.73 0.30; H 0.65 -1.55 -2.37; H -1.88 1.79 -1.30; C -2.06 2.25 -0.31; H -0.13 2.51 1.76; C 2.12 1.86 -1.28; C 2.68 0.25 1.65; C 1.53 -2.01 -1.90; H -2.64 -0.86 -1.61; N -3.17 -0.68 0.92; Si 3.23 0.96 -0.12; Si -3.34 1.07 0.53"}, "hops": [{"top_eV": 0.39, "top_is": "the highest point of a pull or a band, as no saddle converged", "neighbours_at_the_top_Å": "C 2.40, C 2.42, Si 2.48, Si 2.64", "next_site_eV": 0.14, "neighbours_there_Å": "H 2.23, Si 2.38, C 2.49, Si 2.69", "guest_moves_Å": 0.3, "film's_largest_move_Å": 0.9}, {"top_eV": 1.23, "neighbours_at_the_top_Å": "Si 2.76", "next_site_eV": 0.39, "neighbours_there_Å": "none (the nearest is H at 2.55)", "guest_moves_Å": 3.1, "film's_largest_move_Å": 2.4, "lesser_sites_passed": 1}, {"top_eV": 0.87, "neighbours_at_the_top_Å": "none (the nearest is H at 2.52)", "next_site_eV": 0.57, "neighbours_there_Å": "none (the nearest is H at 2.45)", "guest_moves_Å": 4.8, "film's_largest_move_Å": 2.1, "lesser_sites_passed": 2}, {"top_eV": 0.87, "neighbours_at_the_top_Å": "none (the nearest is H at 2.52)", "next_site_eV": 0.38, "neighbours_there_Å": "none (the nearest is H at 2.65)", "guest_moves_Å": 6.7, "film's_largest_move_Å": 0.6, "lesser_sites_passed": 2}, {"top_eV": 0.56, "neighbours_at_the_top_Å": "none (the nearest is H at 2.60)", "next_site_eV": 0.36, "neighbours_there_Å": "none (the nearest is H at 2.75)", "guest_moves_Å": 3.3, "film's_largest_move_Å": 1.8, "lesser_sites_passed": 2}, {"top_eV": 1.15, "neighbours_at_the_top_Å": "H 2.10, H 2.31", "next_site_eV": 0.47, "neighbours_there_Å": "none (the nearest is H at 2.57)", "guest_moves_Å": 5.5, "film's_largest_move_Å": 1.1}], "film's_bonds_changed_at_the_end": {"made": {"Si–C": 2}}, "lasting_change_in_the_film_eV": -0.07}}}, "run_times": ["further relaxations at one charge, in r²SCAN at the searches' cutoff, in our DFT code, 4 runs (141 atoms): 800 to 1,118 s each on 8 vCPUs (AMD EPYC, Intel Xeon).", "a stretch of the search for hops, in r²SCAN at the searches' cutoff, in our DFT code, 6 runs (141 atoms): 691 to 7,375 s each on 16 vCPUs (AMD EPYC 9755, Intel Xeon).", "single points in r²SCAN, with the search for lower states, in our DFT code, 11 runs (140 to 141 atoms): 37 to 638 s each on 8 vCPUs (AMD EPYC, AMD EPYC 9755, Intel Xeon).", "single points in r²SCAN, then r²SCAN+rVV10, then PBEsol, with the search for lower states, in our DFT code, 9 runs (141 atoms): 56 to 318 s each on 8 vCPUs (AMD EPYC, AMD EPYC 9755, Intel Xeon).", "single points in HSE06, then DD-PBE0, with the search for lower states, in our DFT code, 4 runs (141 atoms): 15 to 20 s each on one H100.", "relaxations of the film with the guest taken out, in r²SCAN at the searches' cutoff, in our DFT code, 4 runs (140 atoms): 82 to 366 s each on 4 vCPUs (Intel Xeon).", "bands that could complete a lower chain, in r²SCAN at the searches' cutoff, in our DFT code (141 atoms): 15 s on one H100.", "single points in HSE06, then DD-PBE0, with the search for lower states, in our DFT code, 5 runs (141 atoms): 120 to 619 s each on 16 vCPUs (AMD EPYC, Intel Xeon)."]}